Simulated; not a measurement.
{"formula": "Rb3NaTh2S6", "space_group": "C2/m", "property": "orbital make-up of the electronic states", "method": {"name": "r²SCAN+rVV10, with Löwdin's projections of the states", "program": "our DFT code", "known_error": "In our tests on 61 crystals, our DFT code and VASP agreed within 0.05 eV on a centre and 1 point on a share nine times in ten, but another choice of orbitals often changes a share by 10 to 60% of itself, and typically moves a centre by 0.1 eV, or by 0.3 for an early metal's d and 0.7 for a metal's p."}, "notes": ["Our DFT code projects the states on free atoms' orbitals, made orthogonal by Löwdin's method, and our own script averages over energy, so counts and shares are approximate.", "A shell's centre is the mean energy of the middle 80% of its filled states, over all its element's atoms, and its marks are the means around their 10% and 90% points. Its count includes its share of the bonds, so a formally empty shell has one too.", "Energies are from the valence-band top, and states are counted down to −12 eV, or −17 for Rb 4p, Th 6d and S 3p. A shell may have gaps between its marks, so its centre is a mean and needn't be a level. Weight in a distant band can pull a mark far out, and the centre too.", "The shares of the highest filled and the lowest empty state are means over any states that are degenerate with them. Those within 0.3 eV can differ, since a flatter band nearby can outweigh that state.", "In reality the 5f states of Th are much changed by spin–orbit coupling and by correlation, which are left out, so their figures are only a rough guide.", "The rest of the states lies in shells that aren't named, such as most elements' outer s, or in no orbital, as between the atoms. Most metals' empty p shells aren't projected on, so their neighbours' counts and shares take in part of that weight.", "The d shell of Th is wide enough to take in part of the neighbours' states, so its weight in the filled states can be too high.", "The f shell of Th is empty in the free atom, so its count is mixed in from other states, and its weight in the filled states depends much on the projection.", "r²SCAN puts the empty f levels of Th too low, so their share of the lowest empty states can be too high.", "These states are calculated without spin–orbit coupling, which would split Rb 4p, Th 5f and Th 6d.", "The remaining notes are on the crystal's structure and ground state.", "The gap in r²SCAN+rVV10 is typically 20 to 30% too narrow, by our tests."], "values": {"filled_shells": {"Rb 4p": {"electrons_per_atom": 6.0, "centre_eV": -9.69, "lower_mark_eV": -10.3, "upper_mark_eV": -9.4}, "Th 6d": {"electrons_per_atom": 2.2, "centre_eV": null, "lower_mark_eV": null, "upper_mark_eV": -0.8}, "Th 5f": {"electrons_per_atom": 0.6, "centre_eV": -0.51, "lower_mark_eV": -3.8, "upper_mark_eV": -0.1}, "S 3p": {"electrons_per_atom": 4.9, "centre_eV": -0.91, "lower_mark_eV": -2.0, "upper_mark_eV": -0.1}}, "shares_within_0.3_eV_of_the_valence_band_top_percent": {"S 3p": 89, "Th 5f": 6, "Th 6d": 1, "the rest": 3}, "shares_within_0.3_eV_of_the_conduction_band_bottom_percent": {"Th 6d": 55, "Th 5f": 17, "S 3p": 8, "the rest": 20}, "shares_of_the_highest_filled_state_percent": {"S 3p": 90, "Th 5f": 7, "the rest": 3}, "shares_of_the_lowest_empty_state_percent": {"Th 6d": 59, "Th 5f": 10, "S 3p": 8, "the rest": 23}}, "structure": {"cell": {"a": 7.295, "b": 12.628, "c": 7.965, "beta": 107.55}, "sites": [["Rb", "2a", 0, 0, 0], ["Rb", "4g", 0, 0.3436, 0], ["Na", "2d", 0, 0.5, 0.5], ["Th", "4h", 0, 0.1675, 0.5], ["S", "4i", 0.2119, 0, 0.696], ["S", "8j", 0.2452, 0.3218, 0.7018]], "relaxed_in": "r²SCAN+rVV10", "starting_structure": "a calculated one from the Alexandria database"}, "ground_state": {"method": "r²SCAN+rVV10", "program": "our DFT code", "energy_above_hull_meV_per_atom": 0, "magnetic_order": "none"}, "notes_on_the_results": {"notes": ["Part of Th 6d lies far down, among the s bands, which pull its lower mark down to −10.8 eV, and can pull its centre too, which comes out at −2.76 eV, so neither is given as a value.", "The highest energy at which Rb 4p holds most of the states is −9.12 eV, and the next band begins 6.70 eV above that."]}, "run_times": {"this_property": ["Our DFT code, r²SCAN+rVV10 single point with density of states (12 atoms, 4×4×4 k-mesh, 648-point k-mesh for the density of states): 35 s on 16 vCPUs (Intel Xeon)."]}}